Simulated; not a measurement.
{"formula": "La2Pt6Ge", "space_group": "C2/m", "property": "Bader charges", "method": {"name": "r²SCAN, with Bader's analysis of the density", "program": "our DFT code", "known_error": "In our tests on over 100 crystals, our DFT code's and VASP's mean charges of an element differed by 0.01 e in the median, and by about 0.3 e at most, in perchlorates, where our DFT code's match a calculation with all the electrons."}, "notes": ["Sites are numbered by element in the order of the structure's list, and are given only where an element's atoms differ by 0.05 e or more.", "A Bader charge is not an oxidation state: in a salt it's usually smaller, and in an alloy it also counts how the atoms share the space.", "Our own script averages the atoms' charges, and gives any maximum of the density on a bond between two like atoms of a non-metal or metalloid to those atoms.", "Electrons between the atoms, as in an electride, count as an atom's unless the density has a maximum there.", "The values leave out spin–orbit coupling."], "values": {"mean_charges_e": {"La": 1.66, "Pt": -0.64, "Ge": 0.54}, "charges_of_unlike_sites_e": {"Pt1": -0.6, "Pt2": -0.66}, "mean_basin_volumes_Å3": {"La": 19.1, "Pt": 20.1, "Ge": 13.2}}, "structure": {"cell": {"a": 9.861, "b": 5.704, "c": 6.31, "beta": 103.96}, "sites": [["La", "4i", 0.3603, 0, 0.156], ["Pt", "4i", 0.1192, 0, 0.6922], ["Pt", "8j", 0.138, 0.2542, 0.313], ["Ge", "2a", 0, 0, 0]], "relaxed_in": "r²SCAN", "starting_structure": "a calculated one from the Alexandria database"}, "ground_state": {"method": "r²SCAN", "program": "our DFT code", "energy_above_hull_meV_per_atom": 33, "magnetic_order": "none"}, "run_times": {"this_property": ["Our DFT code, r²SCAN single point with Bader charges (9 atoms, 540 k-points): 18 s on 16 vCPUs (AMD EPYC)."]}}